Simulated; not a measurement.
{"formula": "ZnIn2Te3S", "space_group": "P1", "property": "Bader charges", "method": {"name": "r²SCAN+rVV10, with Bader's analysis of the density", "program": "our DFT code", "known_error": "In our tests on over 100 crystals, our DFT code's and VASP's mean charges of an element differed by 0.01 e in the median, and by about 0.3 e at most, in perchlorates, where our DFT code's match a calculation with all the electrons."}, "notes": ["A Bader charge is not an oxidation state: in a salt it's usually smaller, and in an alloy it also counts how the atoms share the space.", "Our own script averages the atoms' charges, and gives any maximum of the density on a bond between two like atoms of a non-metal or metalloid to those atoms.", "The values leave out spin–orbit coupling.", "The remaining notes are on the crystal's structure and ground state.", "The gap in r²SCAN+rVV10 is typically 20 to 30% too narrow, by our tests.", "With spin–orbit coupling a gap in r²SCAN+rVV10 is usually too narrow, so it needn't be nearer the real one than the gap without."], "structure": {"cell": {"a": 5.999, "b": 6.02, "c": 7.331, "alpha": 65.91, "beta": 65.92, "gamma": 89.04}, "sites": [["Zn", "1a", 0, 0, 0], ["In", "1a", 0.5282, 0.4681, 0.0057], ["In", "1a", 0.7731, 0.2366, 0.5255], ["Te", "1a", 0.1465, 0.055, 0.2764], ["Te", "1a", 0.3651, 0.8526, 0.7408], ["Te", "1a", 0.611, 0.6349, 0.2794], ["S", "1a", 0.9005, 0.3481, 0.7685]], "relaxed_in": "r²SCAN+rVV10", "starting_structure": "a calculated one from the Open Quantum Materials Database"}, "values": {"mean_charges_e": {"Zn": 0.67, "In": 0.93, "Te": -0.54, "S": -0.92}, "mean_basin_volumes_Å3": {"Zn": 16.2, "In": 22.9, "Te": 41.2, "S": 31.3}}, "ground_state": {"method": "r²SCAN+rVV10", "program": "our DFT code", "energy_above_hull_meV_per_atom": 42, "magnetic_order": "none"}, "run_times": {"this_property": ["Our DFT code, r²SCAN+rVV10 single point with Bader charges (7 atoms, 180 k-points): 18 s on 16 vCPUs (AMD EPYC)."]}}